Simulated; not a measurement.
{"formula": "Ti2TaPtN", "space_group": "P4/mmm", "property": "relaxed structure and formation energy", "method": {"name": "r²SCAN", "program": "dft", "known_error": "On compounds other than oxides and halides in our tests, it missed measured formation enthalpies by 0.06 eV per atom and volumes by 1.6% on average. Its competing phases and elements may have used any of our builds. Put on one zero, their energies agreed within 0.13 meV per atom in nine of ten, but about one magnetic run in fifty ended in another state."}, "notes": ["A learned potential took the relaxation's first steps, and DFT finished it. No distortion of lower symmetry was looked for, except any that an order of spins or orbitals brings, so the crystal may be unstable against one.", "The values with spin–orbit coupling rest on a further run, with no atom moved and the spins started along c. All the others leave it out.", "The hull is built from a list of measured and predicted phases of these elements, in the same method. Most of those were relaxed by a learned potential and then loosely by DFT, which in a few left the potential's cell as it was.", "In our tests the cohesive energies of 22 transition metals missed by 0.4 eV per atom on average, and a compound carries its elements' errors in proportion.", "The states at the Fermi level are averaged over about 0.1 eV.", "The formation energy is relative to ω-Ti (lower in r²SCAN than its usual form), bcc Ta, fcc Pt and N₂ molecules.", "Our list of phases has no other structure of this formula, so none was compared."], "caution": "Some of these results are doubtful; see the notes after them.", "values": {"formation_energy_eV_per_atom": -1.145, "energy_above_hull_meV_per_atom": 85, "cohesive_energy_eV_per_atom": 6.7, "band_gap_eV": 0.0, "states_at_fermi_level_per_eV_per_atom": 0.56, "unenhanced_sommerfeld_coefficient_mJ_per_K2_per_mol_of_atoms": 1.31, "density_g_per_cm3": 11.53, "volume_Å3_per_atom": 13.99, "magnetic_order": "ferromagnetic", "kind_of_order_is_decided_in_this_method": true, "net_moment_μB_per_formula_unit": 0.96, "formation_energy_with_spin_orbit_eV_per_atom": -1.147, "band_gap_with_spin_orbit_eV": 0.0, "states_at_fermi_level_with_spin_orbit_per_eV_per_atom": 0.53, "dimensions_of_bonding": 3, "is_polar": false, "nearest_neighbours_Å": {"Ti–N": 2.04, "Ta–N": 2.1, "Ta–Pt": 2.89}, "neighbours": {"Ti": "2 N at 2.04 Å (180° apart), 4 Ti at 2.89 Å, 4 Ta at 2.93 Å and 4 Pt at 2.93 Å", "Ta": "2 N at 2.10 Å (180° apart), 4 Pt at 2.89 Å and 8 Ti at 2.93 Å", "Pt": "4 Ta at 2.89 Å and 8 Ti at 2.93 Å [cuboctahedron]", "N": "4 Ti at 2.04 Å and 2 Ta at 2.10 Å [NTi₄Ta₂ octahedron]"}, "lowest_mixture_of_other_formulas": [{"formula": "Ti3PtN", "space_group": "R-3c", "share_of_atoms": 0.444, "formation_energy_eV_per_atom": -1.358, "structure_is_from": "Alexandria"}, {"formula": "Ti6N5", "space_group": "C2/m", "share_of_atoms": 0.244, "formation_energy_eV_per_atom": -1.854, "structure_is_from": "Alexandria"}, {"formula": "Ta3Pt", "space_group": "Pm-3n", "share_of_atoms": 0.178, "formation_energy_eV_per_atom": -0.46, "structure_is_by_analogy": true}, {"formula": "TaPt", "space_group": "P4/mmm", "share_of_atoms": 0.133, "formation_energy_eV_per_atom": -0.69, "structure_is_by_analogy": true}], "energy_above_that_mixture_meV_per_atom": 85}, "structure": {"cell": {"a": 4.081, "c": 4.201}, "sites": [["Ti", "2e", 0, 0.5, 0.5], ["Ta", "1a", 0, 0, 0], ["Pt", "1c", 0.5, 0.5, 0], ["N", "1b", 0, 0, 0.5]], "relaxed_in": "r²SCAN", "before_relaxation": {"source": "a calculated one from the Alexandria database", "space_group": "P4/mmm", "cell": {"a": 4.104, "c": 4.22}, "sites": [["Ti", "2e", 0, 0.5, 0.5], ["Ta", "1a", 0, 0, 0], ["Pt", "1c", 0.5, 0.5, 0], ["N", "1b", 0, 0, 0.5]]}}, "notes_on_the_results": {"notes": ["DFT often gives a metal weak moments that the real one lacks, so this one's may not be real."]}, "run_times": {"relaxation_and_ground_state": ["The learned potential PET-MAD, first guess at the structure, which DFT may not use (5 atoms): 10 s on 4 vCPUs (AMD EPYC).", "r²SCAN single point, 11 runs: from 7 s (5 atoms, 432 k-points, light settings) to 64 s (10 atoms, 216 k-points, spin-polarised, light settings) on 4 vCPUs (AMD EPYC), summing to 4.4 min.", "r²SCAN relaxation (5 atoms, 588 k-points, spin-polarised, 5 steps): 14 s on 4 vCPUs (AMD EPYC).", "r²SCAN relaxation, 3 runs (spin-polarised): from 10 s (5 atoms, 1,152 k-points, 4 steps) to 23 s (10 atoms, 294 k-points, 8 steps) on 16 vCPUs (AMD EPYC), summing to 52 s.", "r²SCAN single point with band energies (5 atoms, 1,152 k-points, bands at 283 k-points, spin-polarised): 10 s on 16 vCPUs (AMD EPYC).", "r²SCAN single point with density of states (5 atoms, 250 k-points, 2,000-point k-mesh for the density of states, spin-polarised): 22 s on 4 vCPUs (AMD EPYC).", "r²SCAN+SOC single point with density of states (5 atoms, 250 k-points, 2,000-point k-mesh for the density of states): 16 s on 16 vCPUs (AMD EPYC).", "Together these used 41 vCPU-minutes."]}}